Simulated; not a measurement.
{"material": "amorphous Si₆₂Al₁₈P₁₃Mg₇ oxide", "nominal_atomic_percent": {"Al": 6.2, "Mg": 2.41, "O": 65.58, "P": 4.48, "Si": 21.34}, "how_its_cells_were_made": "The learned potential PET-MAD-S 1.6 cooled 6 melts of about 99 atoms (starting temperature 4000 to 4400 K) at 87 to 97 K/ps, with its pressure corrected to DFT's, to 45% of their starting temperature, and then to 300 K in a few ps. VASP, in r²SCAN+rVV10 without spin, then relaxed each glass's atoms and volume at 0 K. Springs kept the hot anions from pairing. So fast a quench leaves more disorder than a real glass has, and the composition may really crystallise or unmix.", "cell": "Number 2 of 6. One cell's values scatter about the glass's.", "atoms_in_the_cell": {"Al": 7, "Mg": 2, "O": 67, "P": 5, "Si": 21}, "structure": {"method": "A learned potential's quench, last relaxed in r²SCAN+rVV10 by our DFT code.", "cubic_cell_side_angstrom": 11.273, "positions_angstrom": {"Al": [[4.0, 3.78, 9.61], [6.19, 10.78, 8.68], [6.67, 10.77, 2.64], [2.35, 6.99, 6.38], [1.09, 1.83, 6.18], [2.45, 1.43, 3.36], [10.45, 10.84, 5.13]], "Mg": [[3.52, 9.41, 7.47], [6.56, 6.11, 2.84]], "O": [[1.53, 2.15, 4.62], [4.62, 4.04, 11.2], [8.66, 2.45, 4.98], [4.07, 5.34, 8.86], [5.24, 2.83, 8.7], [0.66, 3.28, 7.15], [3.93, 0.71, 4.07], [9.97, 8.39, 1.68], [8.59, 4.9, 5.84], [10.07, 0.76, 3.87], [1.52, 8.45, 6.88], [5.86, 0.32, 1.44], [11.22, 7.48, 8.89], [9.82, 7.12, 5.17], [11.26, 10.05, 8.34], [11.2, 4.97, 5.56], [0.87, 8.9, 0.22], [7.6, 0.78, 3.46], [10.72, 0.7, 6.54], [2.48, 2.65, 2.03], [6.45, 3.91, 4.69], [2.95, 5.75, 2.33], [9.18, 9.65, 5.01], [6.69, 2.46, 0.15], [7.0, 9.38, 8.09], [2.18, 8.77, 9.25], [8.04, 7.62, 3.46], [1.58, 5.64, 7.27], [5.1, 5.22, 6.47], [6.5, 4.52, 1.86], [5.02, 6.6, 3.75], [8.79, 7.35, 7.95], [7.63, 9.57, 1.84], [0.74, 10.24, 4.85], [0.57, 6.56, 1.39], [9.06, 2.6, 2.53], [7.15, 3.05, 7.08], [4.3, 10.35, 6.01], [4.84, 2.62, 6.24], [2.48, 2.9, 9.45], [9.38, 6.22, 10.22], [7.87, 6.92, 1.06], [10.49, 5.19, 7.98], [3.8, 4.31, 4.35], [7.36, 7.9, 5.93], [2.74, 7.07, 0.02], [2.15, 0.28, 10.06], [6.8, 0.12, 10.16], [1.78, 0.64, 7.3], [3.18, 9.58, 3.94], [4.42, 10.44, 8.93], [7.12, 4.93, 10.68], [0.17, 3.58, 2.09], [3.48, 9.69, 11.26], [9.68, 5.02, 3.45], [6.24, 6.85, 8.15], [9.33, 4.65, 0.89], [3.86, 7.41, 7.21], [1.78, 4.51, 0.42], [1.7, 0.03, 2.62], [6.15, 0.82, 7.46], [5.63, 10.14, 3.89], [2.5, 6.58, 4.76], [4.45, 1.03, 10.8], [0.1, 1.37, 9.12], [1.06, 8.68, 2.8], [0.87, 2.23, 0.13]], "P": [[1.38, 3.22, 1.19], [4.29, 10.54, 4.52], [5.8, 2.29, 7.43], [8.83, 1.59, 3.68], [0.39, 4.75, 7.03]], "Si": [[1.48, 1.75, 9.92], [6.04, 0.99, 0.02], [8.59, 8.18, 4.94], [0.27, 8.16, 1.53], [0.31, 0.3, 7.91], [2.35, 8.6, 10.88], [9.8, 5.53, 4.97], [7.7, 3.58, 5.64], [3.66, 11.01, 10.28], [3.6, 5.91, 3.81], [8.36, 5.67, 0.07], [0.83, 8.67, 8.31], [4.97, 4.05, 5.39], [7.3, 7.92, 7.57], [9.91, 6.56, 8.76], [2.07, 6.02, 1.06], [4.82, 6.19, 7.75], [9.87, 3.99, 2.22], [6.15, 3.98, 0.41], [1.63, 10.0, 3.54], [8.4, 8.21, 1.94]]}}, "density": {"method": "The volume that VASP's r²SCAN+rVV10 gave after the learned potential's quench.", "known_error": "It was 4% from the measured density (root mean square) in 45 oxide glasses and dense films.", "g_per_cm3": 2.38}, "thermal_conductivity": {"method": "Calculated by the harmonic theory of Allen and Feldman, in r²SCAN+rVV10 without spin, by our plane-wave PAW DFT code. That relaxed the cell's atoms again at its volume, to 0.003 eV/Å, and found its force constants by perturbation theory, at 500 eV and Γ. They were interpolated to 4×4×4 wavevectors, with the long-ranged forces of the Born charges. A mode's diffusivity sums its couplings to the others by the heat flux, and we gave that sum's delta function a Gaussian's standard deviation of 1.5 meV, which is four spacings of the lower half of the modes. The modes have Bose–Einstein statistics, and the structure is frozen at every temperature. Anharmonicity, the long free paths of sound waves, any electrons' heat and a film's interfaces are left out.", "known_error": "It usually reads low, and it failed its check on films. For about 55 bulk oxide glasses at room temperature, it gave a median 0.8 of the measured value, and 0.65 to 1.1 for eight in ten. About a quarter of those were measured as diffusivities, which we multiplied by our own heat capacities. For 19 oxide and nitride films the median was 0.8 too, but that range was 0.5 to 1.6, and it predicted the changes between one laboratory's films no better than assuming none. In–Zn and In–Ga–Zn oxides read 0.45 to 0.75, and no oxide of Hf or Zr could be checked. Other temperatures are nearly unchecked, and the cold values can be much lower still, as Si₃N₄'s was at 100 K.", "at_300_k_w_per_m_k": 0.904, "along_x_y_and_z_at_300_k_w_per_m_k": [0.793, 1.04, 0.881], "by_temperature_w_per_m_k": {"100 K": 0.464, "150 K": 0.637, "200 K": 0.756, "250 K": 0.84, "300 K": 0.904, "400 K": 0.99, "500 K": 1.04, "600 K": 1.08}}, "dielectric_response": {"method": "Perturbation theory in r²SCAN+rVV10 by our DFT code, on a shifted 2×2×2 mesh, with the ions' part from the harmonic modes at Γ. One soft mode can dominate that part in a cell.", "known_error": "These weren't themselves checked against measurements. In 356 oxide cells both constants were a median 2% above those of a method in VASP, whose static constant erred by about 25% against measured oxides. That one was 1.6 to 1.8 times too high for five of nine films with much La or Zr, and only 0.4 to 0.6 of the four highest measured constants, those of Nb₂O₅, SrTa₂O₆, LaLuO₃ and a bismuth borate.", "electronic_dielectric_constant": 2.25, "static_dielectric_constant": 4.5, "mean_born_charges_e": {"Al": 2.7, "Mg": 2.03, "O": -1.6, "P": 3.52, "Si": 3.18}}, "run_times": ["r²SCAN+rVV10 relaxation, perturbation theory with a field and Allen–Feldman sums in our DFT code (102 atoms): 444 s on 16 vCPUs (AMD EPYC)."]}